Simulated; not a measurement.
{"title": "H• breaking the Si–O back bond of (*O)₂SiF₂, from the Si side, on amorphous SiO₂ with 4.1 F per nm², at site 2", "sort": "a radical's attack on a back bond", "process": "chemical etching, by neutral molecules or atoms in a vacuum, with no ions, light or solvent", "equation": "(*O)₂SiF₂ + H(g) → (*O)SiHF₂ + *O•", "notation": "A star marks an atom that is bound to the rest of the solid, a dot a dangling bond, and (g) one molecule or atom in the gas.", "surface": "amorphous SiO₂ with 4.1 F per nm². The values are those of this slab's site 2 alone, and a glass's other sites can differ widely, even with the same formula.", "molecules": ["H, hydrogen atom"], "series": [{"series": "A radical breaks one of a surface atom's bonds (the surface: amorphous SiO₂ with 4.1 F per nm²; the site: 2; the bond: to *O (a back bond); the atom's end groups: F₂; the atom's bonds to the solid: 2; the atom that the radical attacks: the reacting one)", "what_changes": "the etchant", "here": "H"}, {"series": "A radical breaks one of a surface atom's bonds (the etchant: H; the surface: amorphous SiO₂ with 4.1 F per nm²; the site: 2; the bond: to *O (a back bond); the atom's end groups: F₂; the atom's bonds to the solid: 2)", "what_changes": "the atom that the radical attacks", "here": "the reacting one"}, {"series": "A radical breaks one of a surface atom's bonds (the etchant: H; the atom's end groups: F₂; the atom's bonds to the solid: 2; the atom that the radical attacks: the reacting one; the kind of bond: one to the solid)", "what_changes": "the surface and its site", "here": "amorphous SiO₂ with 4.1 F per nm²; site 2; (*O)₂SiF₂; bond to *O (a back bond)"}, {"series": "A radical breaks one of a surface atom's bonds (the etchant: H; the surface: amorphous SiO₂ with 4.1 F per nm²; the site: 2; the atom's end groups at first: F₂; the atom that the radical attacks: the reacting one; the kind of bond: one to the solid; the earlier steps' gas: HF)", "what_changes": "the number of earlier steps on that atom", "here": "0, (*O)₂SiF₂, bond to *O (a back bond)"}], "method": {"slab": "The slab was cut from a glass that the learned potential PET-MAD-S 1.6 quenched from the melt, and that r²SCAN+rVV10 relaxed to zero stress. Its lower part is held, and the cut bonds there are capped with H or OH. That potential chose which silanols to condense, and annealed the top, and r²SCAN+rVV10 then chose among several forms. F took the place of every silanol's OH, and one Si bears two. For this record DFT relaxed all but the 34 held atoms of the slab's 95 (Si₂₉H₆O₅₄F₆), in a periodic cell of 12.05 by 12.04 Å at 91° (1.45 nm²) that is 25 Å high. The cell's sides and the held atoms' places were set beforehand, with our DFT code, another plane-wave PAW code.", "dft": "Plane-wave PAW DFT in VASP 6.6.1, with a cutoff of 500 eV, the Γ point alone, Gaussian smearing of 0.01 eV and a dipole correction. Each gas is one molecule in a box, at the same cutoff. The PAW datasets are VASP's F_GW_new, H_GW, O_GW_new and Si, whose projectors are applied in real space on slabs. Structures were converged on r²SCAN+rVV10's own forces, to 0.03 eV/Å unless a doubt says otherwise, by our optimiser, in which a learned potential only chooses the next point. Each energy is then a single point from a fresh start, with its total moment held at a whole number. Where a closed shell on a slab had orbitals that polarise easily, or a narrow gap, a start with opposed moments was tried too, and a triplet if that won, if the gap was narrow or, in r²SCAN+rVV10, if one atom had filled and empty levels close together. A molecule with a small gap was tried at other total moments. Other methods began from r²SCAN+rVV10's moments, and on a slab kept an open shell's total. The lowest state is given, and that search can miss a lower one. The values in HSE06-D3(BJ), rev-vdW-DF2 and RPBE are such single points on r²SCAN+rVV10's structures, and not those methods' own minima or saddles. RPBE has no dispersion term, so can put a state that dispersion binds, as it does a large adsorbed molecule, far too high. Short launches in RPBE start each run, seed its spins, and print the charges of r²SCAN+rVV10's orbitals, which they then hold still. Their energies and forces, of which VASP can warn, aren't used. HSE06's exact exchange is on VASP's coarser grid (PRECFOCK = Fast), which by an estimate puts about 1% of such cases off by 0.02 to 0.05 eV, or over 10% of a small value.", "search": "Paths were searched with the potential PET-MAD (PET-MAD-S 1.6, learned from r²SCAN without spin), with D3(BJ) added. From 2 choices of reacting atoms it relaxed 96 poses with the bonds half made, tried to climb from 3 of them to saddles, and drove the bonds from 10 other starts, and found 11 paths, repeats included. One of the lowest paths was then tried in DFT. Each saddle has a negative curvature in DFT, and was followed down on both sides. A lower path, or another reaction altogether, may exist. Any barrier between the gas and the path's start wasn't searched for in DFT. Beside those counts, a second search from 22 new starts, with another learned potential, offered DFT one further path. The path that is given came from it. Paths that begin after some other reaction were refused. The lowest product was also sought by a second search, from new starts. Products with no other broken bond were also sought from every side of the bond. In a further try DFT led the etchant to the bond along 5 open lines, which PET-MAD had helped to choose. On a line, one of the etchant's atoms was held near points 0.2 Å apart while the rest relaxed roughly, and was then let go. Saddles were sought freely from the humps of any line that ended as asked. Of 5 starts, none gave the step's new bonds with no other change, and none took the etchant to another atom or bond. The adsorbed complex was relaxed from a minimum that this try or an earlier search had met.", "clusters": "A value “on a cluster” is the slab's in HSE06-D3(BJ), plus the named method's less HSE06-D3(BJ)'s on H5F2O2Si2, which is cut from each structure around the reacting atoms, with H on its 4 cut bonds. A gas is its own cluster. Those runs are PySCF's, all-electron and scalar-relativistic (X2C), with density fitting and no counterpoise correction. The functionals are in x2c-TZVPPall with added diffuse functions, and the VV10 and rVV10 terms are evaluated on densities that were converged without them. CCSD(T) is on restricted Hartree–Fock orbitals in x2c-TZVPPall, with a frozen core, and without the empty natural orbitals that MP2 and HSE06 hardly fill. MP2 adds those orbitals and the step to x2c-QZVPPall with diffuse functions, without extrapolating. Whatever the cluster leaves out, such as most of a molecule's binding by dispersion, stays the hybrid's. As a test of the cut, the change from r²SCAN+rVV10 to HSE06-D3(BJ) in the barrier differs by 0.03 eV between cluster and slab, or 1% of that value. In six steps of deposition, ωB97M-V's values on a cluster lay a mean 0.07 eV (6%) from its values on the whole slab in our DFT code, mostly binding more, and 0.19 eV (25%) for one adsorption.", "zero_point_terms": "They are harmonic, from the vibrations of 7 atoms at and around the reacting bonds, with all the others held. DFT's are from central differences of 0.03 Å, which soften the turning of an X–H, so that a free H₂'s or HF's reads up to about 200i cm⁻¹. "}, "known_errors": ["For five abstractions of H from silanes and germane by H or Br atoms in the gas, whose measured activation energies are 0.03 to 0.22 eV, r²SCAN+rVV10 and HSE06-D3(BJ) gave no barrier, and CCSD(T) on r²SCAN+rVV10's paths was 67% too low, so all missed our mark. The highest step of one atom's removal didn't predict the measured activation energies of eight whole etches of Si and SiO₂, and missed our mark. Three of those, all by halogens or their atoms, had a stage for which no path to a stable product was found, and the other five were off by 0.8 eV on average (about 80%). These checks, and any counts of repeated searches, are from calculations in our DFT code, another code. The quickest 26 of 28 steps that were searched afresh in both codes had the same sort of outcome, though in one a search found only a part of the path. Their r²SCAN+rVV10 barriers and other energies differed by a mean 0.018 eV (under 2%), and by at most 0.05 eV but for two reaction energies (0.13 and 0.28 eV), whose searches probably found different products. The other 2 weren't compared.", "In a random 44 steps with a whole barrier, a harder search from another seed moved that by a mean 0.04 eV (3%), and lowered no highest saddle by over 0.05 eV, but in two it found only a barrier 0.3 or 0.5 eV (5 or 48%) higher. Of eight with a partial or stray path, it lowered one by 1.05 eV (75% of those barriers' mean). Of 11 with no barrier, it gave a saddle in one. ", "Energies are electronic ones, extrapolated to no smearing, with no zero-point, thermal or entropy terms and no spin–orbit coupling. They hold for this slab and coverage, and the slab's size wasn't varied for this case.", "A radical's barrier depends on the side from which it comes, and even a harder search can miss the best side. "], "doubts": ["Semilocal DFT spreads an unpaired electron too widely, which usually lowers a radical's barriers, and can remove them."], "reacting_bonds": {"mechanism_searched": "The radical binds to the reacting Si atom, and the bond parts. An attack on the bond's other atom is another step.", "site_and_mechanism": "directly", "bonds_to_form": ["Si72–H96"], "bonds_to_break": ["Si72–O60"]}, "outcome": "One saddle was found on the path.", "values": [{"quantity": "barrier", "definition": "The energy of the saddle less that of the adsorbed complex. The path itself starts 0.05 eV above the latter, and no barrier between those two was calculated.", "eV": {"r²SCAN+rVV10": 2.38, "CCSD(T) on a cluster": 2.89, "HSE06-D3(BJ)": 2.63, "rev-vdW-DF2": 2.03, "RPBE": 2.0, "ωB97M-V on a cluster": 2.68}, "agreement": "The slab's 3 methods with dispersion span 0.60 eV, or 25% of r²SCAN+rVV10's value.", "zero_point_term_to_add_eV": {"r²SCAN+rVV10": 0.1}}, {"quantity": "saddle's energy from the gas", "definition": "The energy of the saddle less that of the reactants apart. It's negative where the saddle lies below the gas's level.", "eV": {"r²SCAN+rVV10": 2.28, "CCSD(T) on a cluster": 2.84, "HSE06-D3(BJ)": 2.58, "rev-vdW-DF2": 1.93, "RPBE": 2.11, "ωB97M-V on a cluster": 2.65}, "agreement": "The slab's 3 methods with dispersion agree on the sign, and span 0.65 eV, or 29% of r²SCAN+rVV10's value. RPBE, without dispersion, has the same sign as r²SCAN+rVV10.", "zero_point_term_to_add_eV": {"r²SCAN+rVV10": 0.13}}, {"quantity": "reverse barrier", "definition": "The energy of the saddle less that of the path's end.", "eV": {"r²SCAN+rVV10": 0.44, "CCSD(T) on a cluster": 0.79, "HSE06-D3(BJ)": 0.63, "rev-vdW-DF2": 0.22, "RPBE": 0.51, "ωB97M-V on a cluster": 0.69}, "agreement": "The slab's 3 methods with dispersion span 0.41 eV, or 93% of r²SCAN+rVV10's value.", "zero_point_term_to_add_eV": {"r²SCAN+rVV10": -0.04}}, {"quantity": "largest rise", "definition": "Each method's own largest rise from one state to a later one, between the reactants and the products, among the states that it calculated. In r²SCAN+rVV10 it's from the adsorbed complex to the saddle.", "eV": {"r²SCAN+rVV10": 2.38, "CCSD(T) on a cluster": 2.89, "HSE06-D3(BJ)": 2.63, "rev-vdW-DF2": 2.03, "RPBE": 2.11, "ωB97M-V on a cluster": 2.68}, "agreement": "The slab's 3 methods with dispersion span 0.60 eV, or 25% of r²SCAN+rVV10's value.", "zero_point_term_to_add_eV": {"r²SCAN+rVV10": 0.1}}, {"quantity": "adsorption energy", "definition": "The energy of the adsorbed complex less that of the reactants apart. It's negative where the gas binds, before it reacts. Only places near the reacting sites were searched.", "eV": {"r²SCAN+rVV10": -0.11, "CCSD(T) on a cluster": -0.04, "HSE06-D3(BJ)": -0.05, "rev-vdW-DF2": -0.11, "RPBE": 0.11, "ωB97M-V on a cluster": -0.03}, "agreement": "The slab's 3 methods with dispersion agree on the sign, and span 0.06 eV, or 55% of r²SCAN+rVV10's value. RPBE, without dispersion, has the opposite sign to r²SCAN+rVV10.", "zero_point_term_to_add_eV": {"r²SCAN+rVV10": 0.04}}, {"quantity": "reaction energy", "definition": "The energy of the path's end less that of the reactants apart. It's negative where the step releases energy. The product is the minimum in which this path ends, and may not be the lowest.", "eV": {"r²SCAN+rVV10": 1.84, "CCSD(T) on a cluster": 2.06, "HSE06-D3(BJ)": 1.95, "rev-vdW-DF2": 1.71, "RPBE": 1.6, "ωB97M-V on a cluster": 1.97}, "agreement": "The slab's 3 methods with dispersion agree on the sign, and span 0.24 eV, or 13% of r²SCAN+rVV10's value. RPBE, without dispersion, has the same sign as r²SCAN+rVV10.", "zero_point_term_to_add_eV": {"r²SCAN+rVV10": 0.17}}], "rate_constants": {"about": "log₁₀ of rates in s⁻¹ over one saddle at one site, by harmonic transition-state theory. Each takes its method's energies, and r²SCAN+rVV10's quantum vibrations of the atoms that the zero-point terms cover, with those under 50 cm⁻¹ raised to that. The spread is that of the methods with dispersion. It isn't the whole error, since tunnelling, other paths, anharmonic motion and the other atoms' entropy are left out. None is given where a barrier is too low for the theory, or from a molecule that the method binds by under 3kT. They haven't been checked against measurements, and aren't rates of growth or etching.", "tables": [{"of": "From the gas over the saddle. It's for a free site and an ideal gas at 1 Torr, and holds while adsorbed molecules mostly desorb again. None is given where they would mostly fill the site.", "rates": [{"celsius": 25, "log10_per_second": {"r²SCAN+rVV10": -34.9, "CCSD(T) on a cluster": -44.5, "HSE06-D3(BJ)": -40.0, "rev-vdW-DF2": -29.0, "RPBE": -32.1, "ωB97M-V on a cluster": -41.3}, "spread_in_decades": 15.5}, {"celsius": 250, "log10_per_second": {"r²SCAN+rVV10": -17.6, "CCSD(T) on a cluster": -23.1, "HSE06-D3(BJ)": -20.5, "rev-vdW-DF2": -14.2, "RPBE": -16.0, "ωB97M-V on a cluster": -21.2}, "spread_in_decades": 8.9}, {"celsius": 600, "log10_per_second": {"r²SCAN+rVV10": -8.4, "CCSD(T) on a cluster": -11.7, "HSE06-D3(BJ)": -10.2, "rev-vdW-DF2": -6.4, "RPBE": -7.5, "ωB97M-V on a cluster": -10.6}, "spread_in_decades": 5.3}]}, {"of": "Backwards from the path's end over the saddle.", "rates": [{"celsius": 25, "log10_per_second": {"r²SCAN+rVV10": 5.7, "CCSD(T) on a cluster": -0.2, "HSE06-D3(BJ)": 2.5, "rev-vdW-DF2": 9.5, "RPBE": 4.5, "ωB97M-V on a cluster": 1.5}, "spread_in_decades": 9.7}, {"celsius": 250, "log10_per_second": {"r²SCAN+rVV10": 8.7, "CCSD(T) on a cluster": 5.3, "HSE06-D3(BJ)": 6.8, "rev-vdW-DF2": 10.8, "RPBE": 8.0, "ωB97M-V on a cluster": 6.3}, "spread_in_decades": 5.5}, {"celsius": 600, "log10_per_second": {"r²SCAN+rVV10": 10.3, "CCSD(T) on a cluster": 8.3, "HSE06-D3(BJ)": 9.2, "rev-vdW-DF2": 11.6, "RPBE": 9.9, "ωB97M-V on a cluster": 8.9}, "spread_in_decades": 3.3}]}]}, "notes": ["A separate search over sites and conformers found no product of this equation alone that lies more than 0.05 eV below this path's."], "states": {"about": "All of these are r²SCAN+rVV10's, unless a key names another method. An atom's number is its place in the cell, and a bonded neighbour is any atom within about 1.3 times the sum of the covalent radii, which at a saddle can be a mere contact. Energies count from the surface before the step, with any arriving gas far away. An imaginary wavenumber is from DFT's curvature along a direction that the optimiser's model gave, so its size is roughly a lower limit. Stiff vibrations are the harmonic ones above 1300 cm⁻¹, of the atoms around the reacting bonds alone. An atom's moment is that within its Voronoi cell. A slab's gap and edges are those of the whole thin slab at its k-points, surface states and underside included, so they aren't the material's own. The dipole is the whole cell's, and is positive where its positive end is on top. Bader's charges are from VASP's smooth valence density, in basins that critic2 found, and in tests lay up to 0.23 e from those of our DFT code (about 6% of Si's, and 10% of H's). ", "in_order": [{"state": "the surface before the step", "is": "a minimum", "lengths_Å": {"Si72–O60": 1.6}, "bonded_neighbours_Å": {"O60": "Si72 1.60, Si46 1.61", "Si72": "F92 1.56, F93 1.58, O60 1.60, O70 1.61"}, "bader_charges_e": {"O60": -1.62, "Si72": 3.27}, "gap_eV": {"r²SCAN+rVV10": 6.49, "HSE06-D3(BJ)": 7.63}, "band_edges_from_the_vacuum_eV": {"r²SCAN+rVV10": {"highest_filled": -8.84, "lowest_empty": -2.35}, "HSE06-D3(BJ)": {"highest_filled": -9.82, "lowest_empty": -2.19}}, "dipole_e_Å": -0.9, "angles_deg": {"Si72–O60–Si46": 143}}, {"state": "the arriving gas", "is": "an atom of H", "bonded_neighbours_Å": {"H96": "none"}, "bader_charges_e": {"H96": 0.0}, "moments_muB": {"molecule": 1.0, "H96": 1.0}}, {"state": "the adsorbed complex", "is": "a minimum off the path, the lowest that was found with the gas whole, which may lie at another site", "energy_eV": -0.11, "lengths_Å": {"H96–O38": 2.74, "H96–O63": 2.84}, "bonded_neighbours_Å": {"O38": "Si34 1.63, Si45 1.64", "O63": "Si48 1.62, Si74 1.63", "H96": "none"}, "bader_charges_e": {"O38": -1.62, "O63": -1.62, "H96": 0.01}, "moments_muB": {"cell": 1.0, "H96": 0.94}, "gap_eV": {"r²SCAN+rVV10": 4.87, "HSE06-D3(BJ)": 6.43}, "dipole_e_Å": -0.9}, {"state": "the path's start", "is": "a minimum", "energy_eV": -0.05, "lengths_Å": {"Si72–H96": 3.12, "Si72–O60": 1.6}}, {"state": "the saddle", "is": "a saddle", "energy_eV": 2.28, "lengths_Å": {"Si72–H96": 1.5, "Si72–O60": 1.96}, "angles_deg": {"O60–Si72–H96": 162}, "imaginary_wavenumber_per_cm": 420, "stiff_vibrations_per_cm": [2036], "bonded_neighbours_Å": {"O60": "Si46 1.65, Si72 1.96", "Si72": "H96 1.50, F93 1.61, F92 1.62, O70 1.64, O60 1.96", "H96": "Si72 1.50"}, "bader_charges_e": {"O60": -1.09, "Si72": 3.16, "H96": -0.56}, "moments_muB": {"cell": 1.0, "O60": 0.64, "F92": 0.18}, "gap_eV": {"r²SCAN+rVV10": 0.44, "HSE06-D3(BJ)": 1.22}, "dipole_e_Å": -0.91}, {"state": "the path's end", "is": "a minimum", "energy_eV": 1.84, "lengths_Å": {"Si72–H96": 1.46, "Si72–O60": 3.03}, "stiff_vibrations_per_cm": [2354], "bonded_neighbours_Å": {"O60": "Si46 1.65", "Si72": "H96 1.46, F92 1.57, F93 1.59, O70 1.62", "H96": "Si72 1.46"}, "bader_charges_e": {"O60": -0.84, "Si72": 3.13, "H96": -0.63}, "moments_muB": {"cell": 1.0, "O60": 0.92}, "gap_eV": {"r²SCAN+rVV10": 1.87, "HSE06-D3(BJ)": 3.51}, "dipole_e_Å": -0.73}]}, "structures": {"about": "Positions in Å of the reacting groups and the atoms that hold them, with the vacuum along +z. The minima and saddles are r²SCAN+rVV10's. The slab is periodic in its plane, so two bonded atoms may be printed a cell apart.", "the path's start": "Si46 7.67 7.08 11.96; O60 8.00 5.93 13.04; O70 9.71 6.71 14.95; Si72 8.54 5.68 14.52; F92 7.36 5.77 15.54; F93 9.19 4.24 14.57; H96 9.34 4.70 17.37", "the saddle": "Si46 7.66 7.10 11.96; O60 7.98 5.89 13.04; O70 9.64 6.84 14.84; Si72 8.47 5.69 14.93; F92 6.93 6.22 14.88; F93 9.09 4.27 14.51; H96 8.37 5.45 16.40", "the path's end": "Si46 7.64 7.08 11.95; O60 7.90 5.81 12.96; O70 9.88 6.47 15.33; Si72 8.87 5.28 15.78; F92 7.39 5.74 15.50; F93 9.27 4.02 14.89; H96 9.01 4.94 17.19"}, "notes_on_the_results": {"doubts": ["This is one patch of 1.5 nm² of one glass, whose sites differ from each other and from other patches'. It has strained small rings, and hollows about 5 Å deep. Its highest filled level lies at its back."]}, "run_times": ["search for the step's paths with the learned potential PET-MAD and D3(BJ) (96 atoms): 2,330 s on 16 vCPUs (AMD EPYC).", "starts for a second search with the learned potential PET-MAD and D3(BJ) (96 atoms): 304 s on 8 vCPUs (AMD EPYC).", "searches for saddles and their ends with a learned potential, and not DFT (96 atoms): 42 s on one shared H100.", "single points on a second search's paths with the learned potential PET-MAD and D3(BJ) (96 atoms): 55 s on 4 vCPUs (AMD EPYC).", "search for the lowest product with the learned potential PET-MAD and D3(BJ) (96 atoms): 276 s on 16 vCPUs (Intel Xeon).", "first guesses at the step's saddles with the learned potential PET-MAD and D3(BJ) (96 atoms): 205 s on 16 vCPUs (Intel Xeon).", "relaxations with a learned potential, and not DFT (96 atoms): 48 s on one shared H100.", "checks of the proposed structures with the learned potential PET-MAD and D3(BJ) (96 atoms): 18 s on 8 vCPUs (Intel Xeon).", "search for open lines to the bond with the learned potential PET-MAD and D3(BJ) (96 atoms): 535 s on 16 vCPUs (AMD EPYC).", "search for an intact product with the learned potential PET-MAD and D3(BJ) (96 atoms): 659 s on 16 vCPUs (AMD EPYC).", "single points of a molecule or a capped cluster in HSE06-D3(BJ), ωB97M-V, r²SCAN+rVV10, in a triple-zeta basis, in PySCF, 5 runs (1 to 11 atoms): 7 to 245 s each on 8 vCPUs (AMD EPYC, Intel Xeon).", "CCSD(T) of a molecule or a capped cluster in a triple-zeta basis, with MP2 in a quadruple-zeta one, in PySCF, 2 runs (1 to 10 atoms): 4 to 109 s each on 8 vCPUs (AMD EPYC, Intel Xeon).", "CCSD(T) of a molecule or a capped cluster in a triple-zeta basis, with MP2 in a quadruple-zeta one, in PySCF, 3 runs (11 atoms): 458 to 703 s each on 16 vCPUs (AMD EPYC, Intel Xeon)."]}